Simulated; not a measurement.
{"molecule": "Si(OH)(OtBu)", "what": "The cross section and rate for the ionisation of (tert-butoxo)(hydroxo)silicon by electrons, with its polarisability, in the gas", "formula": "C4H10O2Si", "ligands": {"OH": "hydroxo", "OtBu": "tert-butoxo"}, "about": "Each species is calculated as one molecule in vacuum, in its lowest form found. Molecules are chosen to fill series, and some have never been made.", "series": ["The ions of M(OH)(OtBu), in the gas", "The ions of Si(OH)X, in the gas", "The ions of Si(OH)₂₋ₙ(OtBu)ₙ, in the gas", "The ions of Si(OH)(OtBu)ₙ, in the gas"], "method": {"structure": "The lowest form found of the neutral, a singlet, from starts that the learned potential OrbMol-v2 proposed. It was relaxed in ωB97X-D3(BJ), in PySCF.", "cross_section": "The binary-encounter-Bethe (BEB) model of Kim and Rudd (Phys. Rev. A 50, 3954), a formula with no fitted constant, on the binding and kinetic energies of Hartree–Fock orbitals from PySCF 2.15.1. Those are in def2-TZVP. The level with the largest share (95%) of the orbital that ωB97X-D3(BJ)'s ion lacks is moved to ωB97M-V's vertical ionisation energy, as is any that lies above that, and the others keep Hartree–Fock's energies, which are often too deep. The rates depend strongly on those levels, so they're rougher than the peak. It's the total over all the ions that a collision gives, but leaves out excitation followed by autoionisation. Orbitals of like energies are listed together. Atoms beyond Ne have that basis uncontracted, and SBKJC core potentials, after Huo and Kim (Chem. Phys. Lett. 319, 576). Ionisation from those cores is left out.", "on_G₀W₀'s_levels": "The same sum, on ωB97X-D3(BJ)'s orbitals in that basis, with their binding energies from PySCF's G₀W₀ (density-fitted, by analytic continuation), and with no level moved. Each estimates a band of the photoelectron spectrum, without spin–orbit coupling, though beyond about 20 eV a real band often breaks up into satellites. Levels that DFT puts deeper than 40 eV only keep DFT's energies, and are marked so. A level's make-up is Löwdin's, in the free atoms' orbitals.", "dipole_and_polarisability": "ωB97M-V without its VV10 term, in PySCF, with all electrons in x2c-TZVPPall and diffuse functions. The polarisability is the electronic part alone, from the dipole in small static fields."}, "checks_against_measurements": ["On 13 measured peak cross sections of main-group molecules (etchants, CO2 and halides of Si, Ga, Ge and Sn), BEB on Hartree–Fock's levels is off by a mean of 1.54 Å² (20.6%), and it misses the limits that were set beforehand (20% in values, 50% in their differences, and 85% of those with the right sign). Its mean signed error is -9.8%, and its largest is 3.71 Å². Its differences between related molecules are 38% off, and 10 of the 11 that are clearly not zero have the right sign. On those 13, BEB on G₀W₀'s levels is off by 22.7%, and misses the limits too. On 7 more (alcohols, oxides of nitrogen and C2H2), which are too few to judge, the two are off by 12.5% and 20.6%, or 16.1% and 19.5% with a rough value for SiMe4.", "The rates, and the cross sections away from the peak, aren't checked.", "On 240 measured photoelectron bands up to 20 eV, of 50 small closed-shell molecules with no metal (matched in order), G₀W₀ is off by a mean of 0.24 eV (1.6%) and at most 1.0 eV, which passes the limit of 3% that was set beforehand. On 58 measured first bands of closed shells, many with heavy atoms, G₀W₀ is off by a mean of 0.15 eV (1.3%) and at most 0.5 eV, which passes the limit of 3% that was set beforehand. Radicals' aren't checked.", "On 16 measured polarisabilities (of hydrides, halides, three metallocenes and OsO4), ωB97M-V is off by a mean of 0.31 Å³ (3.6%), which passes the limit of 6% that was set beforehand, as do its trends. It had no case like this one, so this counts as unchecked."], "vertical_ionisation_energy_eV": {"ωB97M-V": 9.11, "PBE0-D3(BJ)": 8.9, "r²SCAN-D4": 8.73, "B2GP-PLYP-D3(BJ)": 8.96, "CCSD(T)": 9.13}, "Hartree–Fock_orbitals_[binding_eV,kinetic_eV,electrons]": [[9.3, 22.6, 2, "moved to the ionisation energy"], [12.1, 46.1, 4], [13.8, 39.1, 4], [13.9, 32.8, 2], [14.3, 43.5, 2], [14.7, 33.8, 2], [15.3, 33.5, 4], [15.9, 51.5, 2], [16.9, 33.7, 4], [17.9, 36.5, 2], [19.6, 46.5, 2], [21.6, 41.6, 2], [25.5, 34.9, 4], [29.1, 40.1, 2], [36.6, 69.6, 4], [305.7, 435.9, 8], [559.3, 794.4, 4]], "BEB_cross_section_Å²": {"10 eV": 0.179, "12 eV": 0.588, "15 eV": 1.74, "20 eV": 5.09, "30 eV": 10.4, "50 eV": 15.0, "70 eV": 16.2, "100 eV": 16.0, "200 eV": 12.9, "500 eV": 7.67, "1000 eV": 4.67}, "its_peak": {"eV": 78, "Å²": 16.3}, "BEB_rate_coefficient_for_Maxwellian_electrons_m³_per_s": {"kT = 2 eV": {"value": 3.5e-16, "with_the_methods'_highest_and_lowest_ionisation_energies": [3.5e-16, 4.3e-16]}, "kT = 3 eV": {"value": 2.8e-15, "with_the_methods'_highest_and_lowest_ionisation_energies": [2.8e-15, 3.1e-15]}, "kT = 5 eV": {"value": 1.9e-14, "with_the_methods'_highest_and_lowest_ionisation_energies": [1.9e-14, 2e-14]}, "kT = 10 eV": {"value": 1e-13, "with_the_methods'_highest_and_lowest_ionisation_energies": [1e-13, 1.1e-13]}}, "on_G₀W₀'s_levels": {"G₀W₀_levels_[binding_eV,kinetic_eV,electrons,make-up]": [[9.2, 27.4, 2, "45% Si 3s, 29% Si 3p"], [11.0, 51.8, 4, "48% O 2p, 38% C 2p"], [12.6, 46.2, 2, "51% O 2p, 31% C 2p"], [12.8, 38.1, 4, "42% C 2p, 28% H 1s"], [13.3, 33.8, 2, "45% C 2p, 33% H 1s"], [13.8, 38.4, 2, "43% C 2p, 26% H 1s"], [14.2, 35.2, 2, "42% C 2p, 26% O 2p"], [14.3, 31.0, 2, "48% C 2p, 27% H 1s"], [14.4, 45.4, 2, "49% O 2p, 21% C 2p"], [15.6, 31.7, 4, "58% C 2p, 21% H 1s"], [16.5, 35.8, 2, "49% C 2p"], [18.0, 47.6, 2, "58% O 2p"], [19.5, 42.1, 2, "42% O 2p"], [22.5, 35.7, 4, "47% C 2s, 32% H 1s"], [25.2, 41.8, 2, "53% C 2s"], [31.1, 69.5, 4, "68% O 2s"], [279.7, 435.5, 8, "99% C 1s", "DFT's"], [522.9, 793.8, 4, "100% O 1s", "DFT's"]], "BEB_cross_section_Å²": {"10 eV": 0.137, "12 eV": 0.65, "15 eV": 2.32, "20 eV": 6.35, "30 eV": 12.3, "50 eV": 17.2, "70 eV": 18.4, "100 eV": 18.0, "200 eV": 14.4, "500 eV": 8.49, "1000 eV": 5.15}, "its_peak": {"eV": 76, "Å²": 18.4}, "BEB_rate_coefficient_for_Maxwellian_electrons_m³_per_s": {"kT = 2 eV": 4e-16, "kT = 3 eV": 3.4e-15, "kT = 5 eV": 2.3e-14, "kT = 10 eV": 1.2e-13}, "agreement": "Its first level, at 9.22 eV, is 1% above ωB97M-V's vertical ionisation energy. Its peak is 13% above that on Hartree–Fock's levels, and its rate at kT = 3 eV is 21% above theirs."}, "in_ωB97M-V": {"dipole_moment_D": 1.28, "mean_polarisability_Å³": 13.1}, "atoms_in_ωB97X-D3(BJ)_Å": "Si 0.000 0.000 0.000; O 1.226 -0.678 -0.911; H 1.814 -0.031 -1.316; C -1.910 -3.268 1.280; C -0.742 -2.736 0.450; C -0.890 -3.143 -1.017; C 0.593 -3.208 1.027; O -0.814 -1.297 0.547; H -2.864 -2.891 0.882; H -1.816 -2.937 2.326; H -1.930 -4.368 1.260; H -0.902 -4.241 -1.107; H -0.055 -2.751 -1.614; H -1.834 -2.752 -1.425; H 1.432 -2.816 0.434; H 0.642 -4.309 1.021; H 0.700 -2.863 2.067", "run_times": ["ωB97X-D3(BJ) relaxations of a neutral species, with its vibrations, and its single points in four functionals and with spin–orbit coupling, and its ions at that structure, its Hartree–Fock orbitals and its dipole in small fields, in PySCF (17 atoms): 540 s on 8 vCPUs (AMD EPYC).", "a repeat of a neutral's Hartree–Fock orbitals, in PySCF (17 atoms): 12 s on 16 vCPUs (AMD EPYC).", "ωB97X-D3(BJ) single points of a neutral and its cation, with the neutral's Hartree–Fock orbitals and G0W0 levels, in PySCF (17 atoms): 88 s on 8 vCPUs (AMD EPYC)."]}